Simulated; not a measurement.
{"series": "surface segregation, as the crystal changes (dopant: C; its sublattice: anion sites; face: (110); cover: none)", "what_changes": "the crystal", "about": "These values are gathered from the members' own records, and the series may have further members that aren't given here. A pair of members is compared in the methods that have both. The methods disagree on it if two put it in opposite orders, each by more than any stated margin, and it's otherwise too close to tell if one is within that margin. Signs are counted likewise. A percentage is null where the mean size is within the margin. Agreement between methods doesn't show that they're right.", "quantities": [{"quantity": "the segregation energy from a deep layer to the lowest site in the outermost layer of the atoms that it replaces, with any cover left in place, in eV", "methods_and_checks": ["Plane-wave PAW DFT on slabs in the DFT code, with no zero-point terms. The structures were relaxed with r²SCAN+rVV10, and any other method is a single point on those. This sort of step missed our check against measurements. Against 6 measured segregation enthalpies on Si(001) and Ge(001), r²SCAN+rVV10 was off by 0.29 eV on average (53% of their mean size), and too low in 4. On the same structures the error was 0.30 eV (53%) in HSE06-D3(BJ), 0.26 eV (47%) in rev-vdW-DF2, 0.28 eV (51%) in RPBE. Of 9 differences over 0.3 eV between those cases, r²SCAN+rVV10 had the right sign in 8, and was off by 0.39 eV (72%) on average. The references are all one laboratory's, from growth that may not have reached equilibrium, and no compound was checked. RPBE has no dispersion term, so can put a state that dispersion binds, as it does a large adsorbed molecule, far too high. The methods' agreement is therefore also counted without it. "], "members": [{"member": "AlAs", "note": "Its own record lists a doubt. The program warned of one of its states in HSE06-D3(BJ).", "r²SCAN+rVV10": -0.05, "HSE06-D3(BJ)": -0.31, "rev-vdW-DF2": 0.32, "RPBE": 0.28}, {"member": "AlSb", "note": "The program warned of one of its states in HSE06-D3(BJ).", "r²SCAN+rVV10": 0.06, "HSE06-D3(BJ)": -0.19, "rev-vdW-DF2": 0.35, "RPBE": 0.26}, {"member": "GaAs", "note": "The program warned of one of its states in HSE06-D3(BJ).", "r²SCAN+rVV10": 0.14, "HSE06-D3(BJ)": -0.13, "rev-vdW-DF2": 0.53, "RPBE": 0.45}, {"member": "GaP", "note": "The program warned of one of its states in HSE06-D3(BJ).", "r²SCAN+rVV10": -0.15, "HSE06-D3(BJ)": -0.46, "rev-vdW-DF2": 0.21, "RPBE": 0.12}, {"member": "GaSb", "note": "The program warned of one of its states in HSE06-D3(BJ).", "r²SCAN+rVV10": 0.09, "HSE06-D3(BJ)": -0.17, "rev-vdW-DF2": 0.44, "RPBE": 0.34}, {"member": "InAs", "note": "The program warned of one of its states in HSE06-D3(BJ).", "r²SCAN+rVV10": 0.13, "HSE06-D3(BJ)": -0.16, "rev-vdW-DF2": 0.5, "RPBE": 0.39}, {"member": "InP", "note": "The program warned of one of its states in HSE06-D3(BJ).", "r²SCAN+rVV10": -0.16, "HSE06-D3(BJ)": -0.49, "rev-vdW-DF2": 0.17, "RPBE": 0.04}, {"member": "InSb", "note": "The program warned of one of its states in HSE06-D3(BJ).", "r²SCAN+rVV10": 0.22, "HSE06-D3(BJ)": -0.09, "rev-vdW-DF2": 0.54, "RPBE": 0.42}], "agreement": {"margin": 0.03, "all methods but RPBE": {"on_each_member's_sign": {"agree": 0, "disagree": 8}, "on_each_pair's_order": {"agree": 21, "disagree": 0, "too_close_to_tell": 7}}, "all methods": {"on_each_member's_sign": {"agree": 0, "disagree": 8}, "on_each_pair's_order": {"agree": 20, "disagree": 0, "too_close_to_tell": 8}}, "HSE06-D3(BJ) against r²SCAN+rVV10": {"on_each_member's_sign": {"agree": 3, "disagree": 5}, "on_each_pair's_order": {"agree": 23, "disagree": 0, "too_close_to_tell": 5}, "mean_difference": -0.285, "mean_absolute_difference_as_percent_of_the_mean_size": 228.0, "mean_absolute_difference_in_changes_between_members_as_percent_of_their_mean_size": 20.9}, "rev-vdW-DF2 against r²SCAN+rVV10": {"on_each_member's_sign": {"agree": 5, "disagree": 3}, "on_each_pair's_order": {"agree": 23, "disagree": 0, "too_close_to_tell": 5}, "mean_difference": 0.348, "mean_absolute_difference_as_percent_of_the_mean_size": 278.0, "mean_absolute_difference_in_changes_between_members_as_percent_of_their_mean_size": 23.1}, "RPBE against r²SCAN+rVV10": {"on_each_member's_sign": {"agree": 5, "disagree": 3}, "on_each_pair's_order": {"agree": 22, "disagree": 0, "too_close_to_tell": 6}, "mean_difference": 0.253, "mean_absolute_difference_as_percent_of_the_mean_size": 202.0, "mean_absolute_difference_in_changes_between_members_as_percent_of_their_mean_size": 35.9}}}, {"quantity": "the segregation energy from a deep layer to the lowest site in the second outermost layer of the atoms that it replaces, with any cover left in place, in eV", "methods_and_checks": ["Plane-wave PAW DFT on slabs in the DFT code, with no zero-point terms. The structures were relaxed with r²SCAN+rVV10, and any other method is a single point on those. This sort of step missed our check against measurements. Against 6 measured segregation enthalpies on Si(001) and Ge(001), r²SCAN+rVV10 was off by 0.29 eV on average (53% of their mean size), and too low in 4. On the same structures the error was 0.30 eV (53%) in HSE06-D3(BJ), 0.26 eV (47%) in rev-vdW-DF2, 0.28 eV (51%) in RPBE. Of 9 differences over 0.3 eV between those cases, r²SCAN+rVV10 had the right sign in 8, and was off by 0.39 eV (72%) on average. The references are all one laboratory's, from growth that may not have reached equilibrium, and no compound was checked. RPBE has no dispersion term, so can put a state that dispersion binds, as it does a large adsorbed molecule, far too high. The methods' agreement is therefore also counted without it. "], "members": [{"member": "AlAs", "note": "Its own record lists a doubt. The program warned of one of its states in HSE06-D3(BJ).", "r²SCAN+rVV10": -0.31, "HSE06-D3(BJ)": -0.54, "rev-vdW-DF2": -0.12, "RPBE": -0.11}, {"member": "AlSb", "note": "The program warned of one of its states in HSE06-D3(BJ).", "r²SCAN+rVV10": -0.37, "HSE06-D3(BJ)": -0.44, "rev-vdW-DF2": -0.29, "RPBE": -0.31}, {"member": "GaAs", "note": "The program warned of one of its states in HSE06-D3(BJ).", "r²SCAN+rVV10": -0.15, "HSE06-D3(BJ)": -0.2, "rev-vdW-DF2": -0.07, "RPBE": -0.08}, {"member": "GaP", "note": "The program warned of one of its states in HSE06-D3(BJ).", "r²SCAN+rVV10": -0.18, "HSE06-D3(BJ)": -0.22, "rev-vdW-DF2": -0.1, "RPBE": -0.11}, {"member": "GaSb", "note": "The program warned of one of its states in HSE06-D3(BJ).", "r²SCAN+rVV10": -0.33, "HSE06-D3(BJ)": -0.39, "rev-vdW-DF2": -0.21, "RPBE": -0.22}, {"member": "InAs", "note": "The program warned of one of its states in HSE06-D3(BJ).", "r²SCAN+rVV10": -0.05, "HSE06-D3(BJ)": -0.08, "rev-vdW-DF2": 0.0, "RPBE": -0.02}, {"member": "InP", "note": "The program warned of one of its states in HSE06-D3(BJ).", "r²SCAN+rVV10": -0.11, "HSE06-D3(BJ)": -0.15, "rev-vdW-DF2": -0.05, "RPBE": -0.07}, {"member": "InSb", "note": "The program warned of one of its states in HSE06-D3(BJ).", "r²SCAN+rVV10": -0.14, "HSE06-D3(BJ)": -0.19, "rev-vdW-DF2": -0.07, "RPBE": -0.09}], "agreement": {"margin": 0.03, "all methods but RPBE": {"on_each_member's_sign": {"agree": 7, "disagree": 0, "too_close_to_tell": 1}, "on_each_pair's_order": {"agree": 20, "disagree": 2, "too_close_to_tell": 6}}, "all methods": {"on_each_member's_sign": {"agree": 7, "disagree": 0, "too_close_to_tell": 1}, "on_each_pair's_order": {"agree": 18, "disagree": 2, "too_close_to_tell": 8}}, "HSE06-D3(BJ) against r²SCAN+rVV10": {"on_each_member's_sign": {"agree": 8, "disagree": 0}, "on_each_pair's_order": {"agree": 22, "disagree": 1, "too_close_to_tell": 5}, "mean_difference": -0.0713, "mean_absolute_difference_as_percent_of_the_mean_size": 34.8, "mean_absolute_difference_in_changes_between_members_as_percent_of_their_mean_size": 41.5}, "rev-vdW-DF2 against r²SCAN+rVV10": {"on_each_member's_sign": {"agree": 7, "disagree": 0, "too_close_to_tell": 1}, "on_each_pair's_order": {"agree": 21, "disagree": 0, "too_close_to_tell": 7}, "mean_difference": 0.0912, "mean_absolute_difference_as_percent_of_the_mean_size": 44.5, "mean_absolute_difference_in_changes_between_members_as_percent_of_their_mean_size": 33.8}, "RPBE against r²SCAN+rVV10": {"on_each_member's_sign": {"agree": 7, "disagree": 0, "too_close_to_tell": 1}, "on_each_pair's_order": {"agree": 19, "disagree": 0, "too_close_to_tell": 9}, "mean_difference": 0.0788, "mean_absolute_difference_as_percent_of_the_mean_size": 38.4, "mean_absolute_difference_in_changes_between_members_as_percent_of_their_mean_size": 41.5}}}]}